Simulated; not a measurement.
{"formula": "Sc8Fe2Zn", "space_group": "Imm2", "property": "altermagnetism and spin splitting", "method": {"name": "r²SCAN", "program": "dft", "known_error": "Its classing of a given order agreed with a second analysis for all 137 antiferromagnets in our tests, so it is as sure as the calculated order and structure."}, "notes": ["In the calculated order, spins are opposed in all of the Fe–Fe pairs at 4.74 Å and in none at 4.79 Å. The real crystal's pattern can be another.", "The remaining notes are on the crystal's structure and ground state.", "r²SCAN puts the magnetic metals Cr, Fe and Co too low in energy beside many of their compounds, so one that has been made can seem unstable, most of all where that element is among its competing phases.", "r²SCAN can give a metal moments that are too large, or that the real one lacks, and can choose the wrong order."], "structure": {"cell": {"a": 4.789, "b": 14.56, "c": 6.493}, "sites": [["Sc", "2a", 0, 0, 0], ["Sc", "2b", 0, 0.5, 0.2086], ["Sc", "4d", 0, 0.1607, 0.6242], ["Sc", "4d", 0, 0.2104, 0.0937], ["Sc", "4d", 0, 0.3881, 0.7813], ["Fe", "4d", 0, 0.3354, 0.3994], ["Zn", "2a", 0, 0, 0.4133]], "relaxed_in": "r²SCAN", "starting_structure": "a calculated one from the Alexandria database"}, "values": {"is_altermagnet": false, "largest_spin_moment_within_a_sphere_μB": 2.37, "best_other_order_less_best_altermagnet_meV_per_magnetic_atom": -13}, "ground_state": {"method": "r²SCAN", "program": "dft", "energy_above_hull_meV_per_atom": 79, "magnetic_order": "antiferromagnetic"}, "notes_on_the_results": {"notes": ["It isn't an altermagnet, since a translation takes one spin's atoms to the other's, which makes the two spins' bands the same at every k-point. Of the orders that were searched, the best altermagnet lies 13 meV per Fe higher."]}}